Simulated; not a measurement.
{"formula": "Au3AlSn2", "space_group": "Pm", "property": "Bader charges", "method": {"name": "r²SCAN, with Bader's analysis of the density", "program": "our DFT code", "known_error": "In our tests on over 100 crystals, our DFT code's and VASP's mean charges of an element differed by 0.01 e in the median, and by about 0.3 e at most, in perchlorates, where our DFT code's match a calculation with all the electrons."}, "notes": ["Sites are numbered by element in the order of the structure's list, and are given only where an element's atoms differ by 0.05 e or more.", "A Bader charge is not an oxidation state: in a salt it's usually smaller, and in an alloy it also counts how the atoms share the space.", "Our own script averages the atoms' charges, and gives any maximum of the density on a bond between two like atoms of a non-metal or metalloid to those atoms.", "Electrons between the atoms, as in an electride, count as an atom's unless the density has a maximum there.", "The values leave out spin–orbit coupling."], "values": {"mean_charges_e": {"Au": -1.03, "Al": 1.82, "Sn": 0.63}, "charges_of_unlike_sites_e": {"Au1": -1.16, "Au2": -0.9, "Au3": -1.03, "Sn1": 0.66, "Sn2": 0.6}, "mean_basin_volumes_Å3": {"Au": 24.1, "Al": 7.9, "Sn": 21.0}}, "structure": {"cell": {"a": 4.182, "b": 3.797, "c": 7.706, "beta": 93.67}, "sites": [["Au", "1a", 0, 0, 0], ["Au", "1a", 0.4294, 0, 0.7266], ["Au", "1b", 0.6362, 0.5, 0.4762], ["Al", "1b", 0.9932, 0.5, 0.7588], ["Sn", "1a", 0.0953, 0, 0.3795], ["Sn", "1b", 0.5291, 0.5, 0.1041]], "relaxed_in": "r²SCAN", "starting_structure": "a calculated one from the Alexandria database"}, "ground_state": {"method": "r²SCAN", "program": "our DFT code", "energy_above_hull_meV_per_atom": 87, "magnetic_order": "none"}, "run_times": {"this_property": ["Our DFT code, r²SCAN single point with Bader charges (6 atoms, 720 k-points): 32 s on 4 vCPUs (AMD EPYC)."]}}